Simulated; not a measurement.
{"formula": "SrLa2YRu", "space_group": "P4/mmm", "property": "relaxed structure and formation energy", "method": {"name": "r²SCAN", "program": "dft", "known_error": "On alloys and other crystals with few anions or none in our tests, it missed measured formation enthalpies by 0.05 eV per atom and volumes by 1.5% on average. Its competing phases and elements may have used any of our builds. Put on one zero, their energies agreed within 0.13 meV per atom in nine of ten, but about one magnetic run in fifty ended in another state."}, "notes": ["A learned potential took the relaxation's first steps, and DFT finished it. No distortion of lower symmetry was looked for, except any that an order of spins or orbitals brings, so the crystal may be unstable against one.", "The hull is built from a list of measured and predicted phases of these elements, in the same method. Most of those were relaxed by a learned potential and then loosely by DFT, which in a few left the potential's cell as it was.", "In our tests the cohesive energies of 22 transition metals missed by 0.4 eV per atom on average, and a compound carries its elements' errors in proportion.", "The states at the Fermi level are averaged over about 0.1 eV.", "Our list of phases has no other structure of this formula, so none was compared."], "values": {"formation_energy_eV_per_atom": -0.148, "energy_above_hull_meV_per_atom": 79, "cohesive_energy_eV_per_atom": 4.16, "band_gap_eV": 0.0, "states_at_fermi_level_per_eV_per_atom": 0.89, "unenhanced_sommerfeld_coefficient_mJ_per_K2_per_mol_of_atoms": 2.09, "density_g_per_cm3": 5.13, "volume_Å3_per_atom": 35.94, "magnetic_order": "none", "dimensions_of_bonding": 3, "is_polar": false, "nearest_neighbours_Å": {"La–Ru": 2.81, "Y–Ru": 2.84, "Sr–Y": 3.97}, "neighbours": {"Sr": "4 Y at 3.97 Å and 8 La at 4.00 Å [cuboctahedron]", "La": "2 Ru at 2.81 Å (180° apart), 4 La at 3.97 Å, 4 Sr at 4.00 Å and 4 Y at 4.00 Å", "Y": "2 Ru at 2.84 Å (180° apart) and 4 Sr at 3.97 Å", "Ru": "4 La at 2.81 Å and 2 Y at 2.84 Å"}, "lowest_mixture_of_other_formulas": [{"formula": "La4Ru", "space_group": "I4_1/amd", "share_of_atoms": 0.4, "formation_energy_eV_per_atom": -0.244, "structure_is_from": "Alexandria"}, {"formula": "Y5Ru2", "space_group": "C2/c", "share_of_atoms": 0.28, "formation_energy_eV_per_atom": -0.323, "structure_is_from": "the Materials Project"}, {"formula": "Sr", "share_of_atoms": 0.2}, {"formula": "La2Ru", "space_group": "Pnma", "share_of_atoms": 0.12, "formation_energy_eV_per_atom": -0.319, "structure_is_from": "OQMD"}], "energy_above_that_mixture_meV_per_atom": 79}, "structure": {"cell": {"a": 5.62, "c": 5.69}, "sites": [["Sr", "1a", 0, 0, 0], ["La", "2e", 0, 0.5, 0.5], ["Y", "1c", 0.5, 0.5, 0], ["Ru", "1d", 0.5, 0.5, 0.5]], "relaxed_in": "r²SCAN", "before_relaxation": {"source": "a calculated one from the Alexandria database", "space_group": "P4/mmm", "cell": {"a": 5.623, "c": 5.679}, "sites": [["Sr", "1a", 0, 0, 0], ["La", "2e", 0, 0.5, 0.5], ["Y", "1c", 0.5, 0.5, 0], ["Ru", "1d", 0.5, 0.5, 0.5]]}}, "notes_on_the_results": {"notes": ["The formation energy is relative to fcc Sr (ferromagnetic in r²SCAN, unlike the real metal; the moments lower that metal by about 8 meV per Sr atom), double hcp La, hcp Y (ferromagnetic in r²SCAN, unlike the real metal; the moments lower that metal by about 40 meV per Y atom) and hcp Ru.", "No lower state came from starting with parallel or opposed spins."]}, "run_times": {"relaxation_and_ground_state": ["The learned potential PET-MAD, first guess at the structure, which DFT may not use (5 atoms): 15 s on 4 vCPUs (AMD EPYC).", "r²SCAN single point, 9 runs (5 atoms): from 7 s (192 k-points, light settings) to 20 s (192 k-points, spin-polarised, light settings) on 4 vCPUs (AMD EPYC), summing to 2.0 min.", "r²SCAN relaxation (5 atoms, 250 k-points, 6 steps): 19 s on 4 vCPUs (AMD EPYC).", "r²SCAN relaxation (5 atoms, 490 k-points, 5 steps): 11 s on 16 vCPUs (AMD EPYC).", "r²SCAN single point with band energies (5 atoms, 250 k-points, bands at 138 k-points): 13 s on 4 vCPUs (AMD EPYC).", "Together these used 14 vCPU-minutes."]}}